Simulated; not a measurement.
{"material": "amorphous SiO₂/largely crystalline HfO₂ with an oxide layer of 50% Dy and 50% W", "family": "dipole layers between amorphous silica and largely crystalline hafnia", "design": {"dopant": "Dy", "codopant": "W", "share": 50}, "added_cations_1e14_per_cm2": {"Dy": 3.63, "W": 3.63}, "method": "Learned potentials made this structure. NEP89 quenched the two films, and PET-MAD relaxed them, and then, with every mass set to 25 u, melted the middle of the stack at 5000 K, held it at 3200 K for 4.5 ps, cooled it to 1400 K in 9 ps and then to 100 K, and relaxed it. r²SCAN in our DFT code at 500 eV (PAW, Γ point, dipole correction) then relaxed it for up to 12 steps, towards 0.12 eV/Å. Atoms tagged 0 stayed where the potentials put them, and those tagged 2 moved as one body. The undoped stacks' and crystalline oxides' values were calculated beforehand in our DFT code, with the same PAW files. A threshold shift is the vacuum step of a blank, which is the same stack with a layer of HfO₂, less this stack's. The learned potential is poor for open 4f shells, so it melted Y in place of Dy, and only the DFT relaxation tells the two apart. There Dy is trivalent, with its 4f electrons held in the core, so their levels are left out of the gap.", "check_against_measurements": "This method missed its check: for six elements, differences between mean shifts were 0.32 V off, where 0.25 was allowed and predicting no change gives 0.44. That supports a large change's direction, and not its size. The other quantities are unchecked. Measured with Dy alone, in other stacks: about −0.25 V from a 1 nm cap, of which an unknown share reached the interface (Van Elshocht et al., Journal of Vacuum Science and Technology B 27, 209, 2009). No measured shift was compared for W.", "limits": "There is no silicon channel, gate metal or fixed charge, and the layer was put at the interface by hand. The potentials have no explicit long-range electrostatics. PET-MAD's energies favour large dipoles more than r²SCAN's do, so it probably exaggerates differences between layers. The slab's free faces can set its gap. The melt's height is fixed by an assumed volume for each oxide, which the added thickness mostly repeats.", "note": "This is one small glass. Its step scatters from glass to glass by 0.6 to 1.2 V, depending on the layer, so only the mean of many is a prediction. A state's shares are as our DFT code divides it among the atoms, and another division would give other shares.", "caution": "Some of these results are doubtful; see the notes after them.", "zero_of_the_shifts": "The blank only adds HfO₂ to HfO₂, which should shift nothing, yet its vacuum step lies 0.26 ± 0.05 V from that of the stack with no layer, for an unknown cause. So the zero of these shifts is unsure by about that much, and those from the blank were mostly more negative than the measured ones.", "threshold_shift_of_all_cells_V": {"mean": -0.297, "standard_error": 0.073, "cells": 128, "mean_from_the_stack_with_no_layer": -0.032}, "r2SCAN": {"vacuum_step_hafnia_less_silica_eV": -1.226, "slab_gap_eV": 2.97, "highest_filled_state_shares": {"Si": 0.02, "O": 0.96, "Hf": 0.01, "Dy": 0.01, "W": 0.01}, "lowest_empty_state_shares": {"Si": 0.0, "O": 0.39, "Hf": 0.02, "Dy": 0.01, "W": 0.58}, "threshold_shift_V": -0.147, "largest_force_left_eV_per_angstrom": 0.095, "dopants": {"Dy": {"effective_coordination_number": 6.06, "oxygen_bond_angstrom": 2.297, "share_of_its_oxygens_on_Si": 0.22, "share_of_its_oxygens_on_Hf": 0.74}, "W": {"effective_coordination_number": 4.55, "oxygen_bond_angstrom": 1.85, "share_of_its_oxygens_on_Si": 0.0, "share_of_its_oxygens_on_Hf": 0.74}}, "Si_O_Si_bridges": 44, "oxygens_on_one_Si": 8, "O_O_bonds": 0}, "structure_from_the_learned_potentials": {"cell_angstrom": [10.5, 10.5, 30.0], "elements": "Si Si Si O Si O Si O O O O Si Si Si Si O O Si O Si Si O O Si O Si O O Si O O Si O Si O Si Si O Si Si Si O O O O O O O O Si O O O O Si O O O O O O O O O O O O O O O O O O Hf Hf O O O O O O O O O Hf O O O O O O O O Hf O O O Hf O Hf O O Hf O Hf Hf Hf O O O Hf O O Hf Hf O O Hf O O Hf Hf O O O Hf Hf O O Hf Hf O Hf O O O O Hf Hf O O Hf O O O O Dy O W W O O O O W O O O Dy O O Dy O O O Dy O O O W", "tags": "10111100011101110101110110100110100001000111000001010100100100000101011121111211211122212221211122121122112222222211222211212111121121211212122111111111111111111111111111", "positions_angstrom": [[5.572, 7.637, 13.059], [4.583, 10.281, 6.217], [4.404, 6.375, 10.712], [8.874, 10.348, 11.994], [10.464, 10.046, 11.549], [6.465, 0.835, 10.705], [7.96, 3.932, 8.602], [3.571, 0.845, 5.459], [2.392, 4.998, 7.721], [3.691, 0.745, 10.181], [5.712, 6.682, 9.798], [8.463, 6.813, 12.201], [2.43, 1.911, 5.976], [3.842, 3.661, 12.257], [5.068, 1.671, 10.485], [0.002, 9.112, 10.181], [4.439, 0.126, 7.82], [1.029, 2.442, 12.182], [9.932, 1.533, 7.475], [8.785, 3.811, 11.676], [8.014, 1.025, 11.24], [4.341, 7.517, 11.888], [4.771, 2.489, 8.998], [1.423, 1.145, 14.974], [4.408, 4.944, 11.44], [3.667, 1.329, 8.621], [3.114, 6.48, 9.802], [2.744, 3.464, 5.548], [8.448, 7.494, 6.774], [8.473, 9.625, 15.419], [0.792, 9.256, 12.704], [3.612, 7.319, 6.504], [10.367, 3.518, 11.833], [7.721, 10.218, 6.035], [0.664, 5.128, 5.855], [2.115, 6.365, 8.552], [6.062, 6.389, 8.242], [8.382, 5.178, 12.448], [2.249, 4.91, 6.096], [8.604, 1.15, 8.329], [9.87, 1.815, 5.871], [2.401, 3.166, 11.685], [8.981, 7.036, 10.655], [6.983, 7.489, 12.304], [9.361, 3.34, 5.534], [0.924, 1.578, 5.406], [7.606, 2.42, 8.144], [9.434, 7.773, 8.052], [8.337, 8.736, 5.733], [10.02, 7.651, 9.568], [4.711, 6.505, 7.382], [4.899, 2.489, 11.848], [7.852, 10.403, 7.648], [0.742, 1.009, 11.423], [9.651, 4.77, 6.278], [9.295, 4.494, 7.85], [0.702, 6.566, 9.308], [6.132, 10.405, 5.69], [3.072, 6.178, 5.448], [8.313, 4.023, 10.154], [4.128, 8.732, 5.918], [7.008, 7.414, 7.468], [8.808, 6.131, 5.943], [6.715, 4.896, 8.232], [2.352, 7.602, 7.514], [9.381, 7.52, 13.296], [8.712, 0.802, 5.292], [2.854, 0.293, 14.734], [2.51, 1.845, 7.603], [8.925, 1.059, 9.882], [5.082, 8.976, 13.756], [8.056, 2.402, 12.109], [8.601, 1.679, 24.635], [3.186, 6.989, 20.607], [8.346, 10.404, 20.527], [3.476, 8.637, 17.053], [1.811, 0.17, 18.769], [8.571, 3.43, 22.68], [8.19, 8.655, 17.804], [9.702, 3.437, 19.066], [0.917, 8.665, 24.708], [9.672, 8.655, 20.918], [1.92, 5.339, 20.655], [9.747, 5.182, 21.003], [4.726, 5.168, 23.164], [8.605, 8.672, 24.644], [8.568, 10.419, 22.688], [7.194, 8.638, 20.594], [5.846, 3.421, 22.868], [3.356, 1.672, 24.647], [8.574, 6.93, 22.679], [4.427, 1.597, 21.071], [0.601, 6.924, 22.879], [3.0, 3.452, 20.607], [4.435, 3.372, 19.262], [4.424, 8.701, 21.0], [3.357, 8.663, 24.635], [7.315, 6.921, 24.261], [7.196, 1.688, 20.847], [9.981, 5.176, 23.166], [5.989, 9.886, 16.593], [7.028, 6.634, 18.811], [7.31, 3.425, 24.261], [3.322, 6.901, 22.687], [8.317, 6.917, 20.536], [3.036, 10.383, 20.524], [9.981, 8.671, 23.178], [3.316, 10.424, 22.69], [3.317, 3.412, 22.681], [3.355, 5.159, 24.641], [9.982, 1.673, 23.173], [0.915, 1.674, 24.703], [0.912, 5.174, 24.699], [7.313, 10.423, 24.269], [5.621, 5.102, 19.328], [4.439, 5.162, 21.061], [0.594, 3.423, 22.882], [2.066, 10.419, 24.278], [6.166, 8.669, 24.692], [0.595, 10.421, 22.895], [8.34, 3.407, 20.572], [4.77, 5.013, 15.21], [6.16, 5.172, 24.69], [5.489, 4.661, 17.198], [8.602, 5.18, 24.631], [0.446, 5.09, 19.306], [5.678, 1.682, 19.466], [5.373, 1.991, 17.245], [1.716, 1.755, 16.444], [2.065, 6.915, 24.271], [10.297, 8.652, 14.675], [8.111, 4.721, 16.945], [4.725, 1.673, 23.17], [1.962, 8.57, 20.348], [6.163, 1.678, 24.694], [9.436, 7.025, 15.944], [1.911, 1.657, 20.827], [4.733, 8.667, 23.168], [0.515, 1.728, 19.336], [5.841, 10.422, 22.884], [9.748, 1.686, 21.019], [2.065, 3.419, 24.269], [5.847, 6.918, 22.87], [6.959, 3.328, 18.876], [3.165, 5.967, 16.016], [7.173, 5.115, 20.75], [2.98, 9.15, 13.33], [1.183, 2.225, 13.776], [8.138, 6.566, 17.076], [7.67, 10.206, 16.89], [9.564, 6.643, 18.838], [6.702, 6.975, 16.22], [1.672, 3.443, 19.004], [1.84, 7.827, 14.73], [6.75, 3.171, 16.829], [5.385, 6.331, 13.995], [3.851, 3.92, 13.846], [0.726, 8.585, 16.727], [3.417, 0.524, 16.989], [9.641, 0.183, 18.938], [1.628, 6.616, 18.16], [5.74, 8.621, 18.968], [0.229, 0.083, 14.917], [4.428, 6.771, 19.056], [7.907, 1.636, 16.735], [0.294, 8.784, 18.9], [6.372, 3.551, 15.139], [7.014, 0.15, 18.87], [4.405, 0.056, 19.003], [2.253, 7.455, 16.596]]}, "structure_after_r2SCAN": {"cell_angstrom": [10.5, 10.5, 30.0], "elements": "Si Si Si O Si O Si O O O O Si Si Si Si O O Si O Si Si O O Si O Si O O Si O O Si O Si O Si Si O Si Si Si O O O O O O O O Si O O O O Si O O O O O O O O O O O O O O O O O O Hf Hf O O O O O O O O O Hf O O O O O O O O Hf O O O Hf O Hf O O Hf O Hf Hf Hf O O O Hf O O Hf Hf O O Hf O O Hf Hf O O O Hf Hf O O Hf Hf O Hf O O O O Hf Hf O O Hf O O O O Dy O W W O O O O W O O O Dy O O Dy O O O Dy O O O W", "tags": "10111100011101110101110110100110100001000111000001010100100100000101011121111211211122212221211122121122112222222211222211212111121121211212122111111111111111111111111111", "positions_angstrom": [[5.6, 7.671, 12.963], [4.583, 10.281, 6.217], [4.38, 6.359, 10.699], [8.816, 10.277, 11.984], [10.408, 9.998, 11.566], [6.426, 0.785, 10.688], [7.96, 3.932, 8.602], [3.571, 0.845, 5.459], [2.392, 4.998, 7.721], [3.671, 0.747, 10.177], [5.711, 6.618, 9.808], [8.414, 6.732, 12.093], [2.43, 1.911, 5.976], [3.824, 3.629, 12.291], [5.058, 1.664, 10.47], [-0.04, 9.058, 10.205], [4.439, 0.126, 7.82], [0.944, 2.376, 12.316], [9.932, 1.533, 7.475], [8.732, 3.746, 11.689], [7.972, 0.964, 11.228], [4.356, 7.573, 11.798], [4.771, 2.489, 8.998], [1.196, 0.918, 15.031], [4.245, 4.94, 11.432], [3.667, 1.329, 8.621], [3.111, 6.532, 9.78], [2.744, 3.464, 5.548], [8.448, 7.494, 6.774], [8.343, 9.188, 15.106], [0.755, 9.197, 12.7], [3.612, 7.319, 6.504], [10.31, 3.483, 11.95], [7.721, 10.218, 6.035], [0.664, 5.128, 5.855], [2.115, 6.365, 8.552], [6.062, 6.389, 8.242], [8.227, 5.117, 12.391], [2.249, 4.91, 6.096], [8.604, 1.15, 8.329], [9.87, 1.815, 5.871], [2.354, 3.059, 11.882], [8.916, 6.928, 10.545], [7.026, 7.574, 12.228], [9.361, 3.34, 5.534], [0.924, 1.578, 5.406], [7.606, 2.42, 8.144], [9.434, 7.773, 8.052], [8.337, 8.736, 5.733], [10.002, 7.608, 9.556], [4.711, 6.505, 7.382], [4.908, 2.513, 11.806], [7.852, 10.403, 7.648], [0.671, 0.97, 11.499], [9.651, 4.77, 6.278], [9.295, 4.494, 7.85], [0.7, 6.543, 9.306], [6.132, 10.405, 5.69], [3.072, 6.178, 5.448], [8.348, 3.945, 10.144], [4.128, 8.732, 5.918], [7.008, 7.414, 7.468], [8.808, 6.131, 5.943], [6.715, 4.896, 8.232], [2.352, 7.602, 7.514], [9.467, 7.328, 13.117], [8.712, 0.802, 5.292], [2.64, 0.119, 14.694], [2.51, 1.845, 7.603], [8.903, 1.021, 9.884], [5.07, 8.973, 13.704], [8.01, 2.334, 12.103], [8.618, 1.286, 24.347], [3.218, 6.594, 20.326], [8.408, 10.04, 20.235], [3.481, 8.367, 16.885], [1.882, -0.309, 18.516], [8.588, 3.037, 22.392], [8.188, 8.262, 17.525], [9.772, 3.051, 18.755], [0.933, 8.272, 24.42], [9.699, 8.261, 20.642], [1.945, 4.964, 20.376], [9.787, 4.786, 20.707], [4.742, 4.774, 22.877], [8.622, 8.279, 24.356], [8.585, 10.026, 22.4], [7.232, 8.262, 20.302], [5.862, 3.028, 22.58], [3.372, 1.279, 24.359], [8.591, 6.537, 22.391], [4.45, 1.203, 20.807], [0.618, 6.531, 22.591], [3.027, 3.066, 20.319], [4.505, 2.973, 19.018], [4.464, 8.308, 20.709], [3.374, 8.27, 24.347], [7.332, 6.528, 23.973], [7.226, 1.301, 20.607], [9.998, 4.783, 22.878], [5.95, 9.471, 16.42], [7.054, 6.26, 18.544], [7.326, 3.032, 23.973], [3.339, 6.508, 22.399], [8.334, 6.537, 20.26], [3.07, 9.98, 20.262], [9.998, 8.278, 22.89], [3.332, 10.031, 22.402], [3.333, 3.019, 22.393], [3.372, 4.766, 24.353], [9.999, 1.28, 22.885], [0.931, 1.281, 24.415], [0.929, 4.78, 24.411], [7.33, 10.03, 23.981], [5.668, 4.724, 19.084], [4.461, 4.781, 20.784], [0.61, 3.03, 22.594], [2.083, 10.026, 23.99], [6.183, 8.276, 24.404], [0.611, 10.028, 22.607], [8.422, 2.996, 20.277], [5.088, 4.961, 15.08], [6.177, 4.779, 24.402], [5.564, 4.258, 17.017], [8.619, 4.787, 24.344], [0.491, 4.709, 19.014], [5.728, 1.286, 19.234], [5.366, 1.615, 16.94], [1.462, 1.376, 16.574], [2.082, 6.522, 23.984], [10.302, 8.41, 14.554], [8.247, 4.327, 16.739], [4.741, 1.28, 22.883], [1.987, 8.168, 20.13], [6.179, 1.285, 24.406], [9.444, 6.661, 15.7], [1.943, 1.274, 20.455], [4.75, 8.274, 22.88], [0.604, 1.341, 18.893], [5.857, 10.029, 22.596], [9.787, 1.298, 20.694], [2.082, 3.026, 23.982], [5.864, 6.524, 22.582], [7.038, 2.894, 18.595], [3.382, 5.769, 15.844], [7.221, 4.712, 20.471], [2.962, 9.037, 13.206], [0.985, 2.094, 13.916], [8.198, 6.132, 16.845], [7.647, 9.789, 16.62], [9.576, 6.259, 18.549], [6.696, 6.384, 15.954], [1.749, 3.108, 18.706], [1.927, 7.579, 14.51], [6.77, 2.75, 16.59], [5.404, 6.29, 13.742], [3.986, 3.848, 13.864], [0.742, 8.237, 16.494], [3.389, 0.194, 16.834], [9.705, -0.219, 18.64], [1.662, 6.274, 17.889], [5.759, 8.244, 18.697], [0.001, -0.13, 14.939], [4.475, 6.381, 18.782], [7.903, 1.231, 16.438], [0.342, 8.38, 18.667], [6.524, 3.31, 14.923], [7.077, -0.214, 18.602], [4.462, -0.313, 18.764], [2.325, 7.149, 16.353]]}, "notes_on_the_results": {"known_limit": "Where our DFT code holds a lanthanide's 4f shell in the core, it uses pslibrary's PAW files with an added f projector. That projector was set by agreement with VASP, so a repeat in VASP isn't wholly independent. "}, "run_times": ["melt and quench of 2 cells with the learned potential PET-MAD, 64 runs (170 atoms): 2,054 to 5,430 s each on 4 vCPUs (AMD EPYC, Intel Xeon).", "r²SCAN relaxation in our DFT code, 128 runs (170 atoms): 115 to 960 s each on 16 vCPUs (AMD EPYC, Intel Xeon).", "HSE06 single point in our DFT code, 4 runs (170 atoms): 704 to 1,156 s each on 16 vCPUs (AMD EPYC, Intel Xeon)."]}